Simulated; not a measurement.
{"material": "anatase TiO₂ with 1 Be for Ti and 2 interstitial H in 16 formula units, in the lowest arrangement found, stress-free", "wanted": "its permittivity, soft modes and gap, as a capacitor's dielectric", "series": ["anatase TiO₂ with 1 Be for Ti in 16 formula units, made neutral, in the lowest arrangement found, stress-free: what makes it neutral changes", "anatase TiO₂ with 1 M for Ti and 2 interstitial H in 16 formula units, in the lowest arrangement found, stress-free: M changes", "anatase TiO₂ with n times 1 Be for Ti and 2 interstitial H, in the lowest arrangement found, stress-free: the share changes"], "method": "Plane-wave PAW DFT in VASP 6.6.1 (a patched build, r10), at 0 K and without spin, in a neutral periodic cell, Ti₁₅BeH₂O₃₂. It has a cutoff of 600 eV, mostly the GW potentials, a correction for Pulay stress, and 4 k-points, moved a quarter of a step off Γ. The learned potential PET-MAD relaxed all 300 distinct arrangements of the added and missing atoms. It then searched for distortions from 222 shaken starts, and PBEsol relaxed its lowest 6 minima and went on from the lowest. The arrangements had two searches, of which the second and longer favoured symmetric ones, and replaced the first only if PBEsol put it 3 meV per formula unit lower. Each functional relaxed the atoms and the lattice itself, and went on downhill wherever a vibration at Γ was unstable, alone or with a strain, whose stiffness was taken from the learned potential. So only distortions with this cell's period were tried. Force constants are by central differences: along all 147 directions in PBEsol, and along the soft and polar ones (31 in r²SCAN+rVV10 and 32 in the LDA) in the others, with PBEsol's between the rest. Optical permittivities and Born charges are by perturbation theory, which VASP doesn't have for meta-GGAs. So each permittivity that is labelled r²SCAN+rVV10 has that functional's structure and forces, but PBEsol's optical part and Born charges on that structure. For fields of 1 MV/cm, the atoms are relaxed at fixed strain under the field's forces on their zero-field Born charges, with the symmetry that the field leaves. Gaps are on a finer mesh through Γ. A hybrid's is for the r²SCAN+rVV10 structure, as PBEsol's gap there plus the hybrid's change from it on a coarse mesh. The dielectric-dependent hybrid is PBE0 with its share of exact exchange set to 1 over PBEsol's mean optical permittivity there.", "definitions": "Permittivities are relative and at fixed strain, for one domain with classical ions at 0 K, and have no part from moving walls, hopping defects or carriers. a, b and c are the conventional axes of the ideal anatase structure, as this cell deforms them. Where it shears them, values along a, b and c are along the three perpendicular directions that lie nearest to them. A mean is a third of the trace. A numerical range is for every force constant being 0.1 eV/Å² stiffer or softer, and a permittivity is given as over a value where a direction that carries a dipole is too flat to resolve. The permittivity between two fields is the change in electric displacement over the change in field, each applied to the relaxed cell. An axis's soft mode is the lowest transverse vibration that gives at least a tenth of the ions' permittivity along it, or else the one that gives most. Where several give about a tenth, a slight change in the forces can change which that is. A negative frequency is an imaginary one. A polar distortion is one that allows a polarisation which the ions on their ideal sites wouldn't, and may be only a dopant's off-centring. Shifts are from the nearest ideal sites, less the anions' mean shift. Their polarisation has no part from the electrons, and includes that of the atoms that move around a dopant or vacancy, which isn't ferroelectricity. Space groups hold within 0.012 Å, and coordinations are Hoppe's effective ones. A cell's framework is the bonds of the cations on Ti's sites, up to 1.3 times each one's mean length. The cell counts as its phase while it keeps most of the ideal framework's bonds, gains few others, and keeps roughly its shape, so it may be tilted, distorted, or rebuilt around a dopant.", "known_errors": ["Against measurements, where the first method is judged by marks that were set beforehand. In these checks alone, a cell with any polar distortion counts as having a 1/ε of 0, since none of the measured crystals is ferroelectric.", "1/ε of rutile, anatase, SnO₂ and GeO₂ at room temperature, in r²SCAN+rVV10, PBEsol and the LDA: 7 values are off by a mean 27%, 31% and 21%, or with signs −23%, −31% and −19% (mark 20%). That misses.", "1/ε of rutile, titanates and BaZrO₃ under 50 K, in r²SCAN+rVV10, PBEsol and the LDA: 6 values are off by a mean 32%, 49% and 31%, or with signs −27%, −49% and −2.7% (mark 20%). That misses.", "1/ε between undoped oxides or their axes, in r²SCAN+rVV10, PBEsol and the LDA: 20 changes are off by 23%, 24% and 26% of their mean size (mark 50%); the sign is right in 20, 20 and 20 of 20 (mark 80%). That passes. Scored again afterwards, with each polar cell's own permittivity: 20 changes are off by 24%, 26% and 26% of their mean size; the sign is right in 20, 19 and 20 of 20.", "1/ε with doping or alloying, in rutile, perovskites and MgO, where Al in rutile has only a sign, in r²SCAN+rVV10, PBEsol and the LDA: 7 changes are off by 132%, 122% and 136% of their mean size (mark 50%); the sign is right in 8, 5 and 7 of 10 (mark 80%). That misses. Scored again afterwards, with each polar cell's own permittivity: 7 changes are off by 62%, 72% and 63% of their mean size; the sign is right in 8, 6 and 7 of 10.", "SrTiO₃'s permittivity between ±1 MV/cm at room temperature, from a fit that is probably extrapolated, and which of two directions in rutile a field lowers more, in r²SCAN+rVV10, PBEsol and the LDA: 1 value is off by 39%, 54% and 17%, or with signs 39%, 54% and 17% (mark 30%); the sign is right in 1, 1 and 1 of 1 (mark 100%). That misses.", "Undoped oxides' soft modes at room temperature, in r²SCAN+rVV10, PBEsol and the LDA: 11 values are off by a mean 17%, 27% and 15%, or with signs −14%, −27% and −9% (mark 15%). That misses.", "Undoped oxides' lattice constants at room temperature, in r²SCAN+rVV10, PBEsol and the LDA: 12 values are off by a mean 0.2%, 0.3% and 1.2%, or with signs −0.2%, −0.3% and −1.2% (mark 0.5%). That passes.", "Undoped oxides' optical permittivity, which for the first method is PBEsol's on its structure, in r²SCAN+rVV10, PBEsol and the LDA: 7 values are off by a mean 15%, 16% and 15%, or with signs 15%, 16% and 15% (mark 10%). That misses.", "Undoped oxides' gaps, mostly optical ones, in HSE06, the dielectric-dependent hybrid, r²SCAN+rVV10, PBEsol and the LDA: 18 values are off by a mean 8%, 6%, 29%, 42% and 40%, or with signs −2.6%, 3.0%, −29%, −42% and −40% (mark 10%); 11 changes are off by 38%, 20%, 38%, 48% and 43% of their mean size (mark 50%); the sign is right in 10, 11, 10, 9 and 10 of 11 (mark 80%). That passes.", "A ferroelectric cell's permittivity is that of one frozen domain. So a dopant or strain that makes it more polar can lower it here, and yet raise it at room temperature, by bringing the Curie point nearer. No such permittivity has a check against measurements.", "A finer k-mesh moved a soft mode's force constant by up to 0.1 eV/Å² in rutile, anatase and SrTiO₃, which is about 3% of a permittivity of 100, and 30% of one of 1,000. Equivalent axes can differ by as much. Four cases were repeated whole on finer meshes, which moved their gaps by under 1%.", "In the first 63 repeats in Quantum ESPRESSO, with other potentials, PBEsol's 1/ε differed by a median 3%. Soft crystals differed more: KTaO₃'s permittivity was about 330 here and 2,500 there, and BaO's 109 and 75.", "A doped cell is one arrangement, and not an average over them. So the arrangement, and the cell's shape, can decide the sign of a change, and of a trend with the share.", "The learned potential slightly favours polar forms. Of the first 135 cells that were searched again from another seed, two ended lower, by 1 and 4 meV per formula unit. "], "static_permittivity_along_a_b_c": {"r²SCAN+rVV10": [50.0, 58.7, 25.4], "PBEsol": [53.6, 63.2, 27.2], "LDA": [45.7, 52.5, 25.2]}, "mean_static_permittivity": {"r²SCAN+rVV10": 44.7, "PBEsol": 48.0, "LDA": 41.1}, "optical_permittivity_along_a_b_c": {"PBEsol on the r²SCAN+rVV10 structure": [6.51, 6.56, 5.88], "PBEsol": [6.5, 6.55, 5.88], "LDA": [6.55, 6.61, 5.9]}, "along b (the most polarisable axis in PBEsol)": {"static_permittivity's_numerical_range": {"r²SCAN+rVV10": [57.5, 60.0], "PBEsol": [61.8, 64.8], "LDA": [51.6, 53.4]}, "permittivity_between_fields_of_±1_MV_per_cm": {"r²SCAN+rVV10": 58.7, "PBEsol": 63.4, "LDA": 52.3}, "polarisation_gained_in_each_field_uC_per_cm2": {"r²SCAN+rVV10": [4.88, 5.33], "PBEsol": [5.19, 5.85], "LDA": [4.43, 4.66]}, "energy_stored_in_each_field_J_per_cm3": {"r²SCAN+rVV10": [2.4, 2.69], "PBEsol": [2.54, 2.96], "LDA": [2.19, 2.34]}}, "soft_mode_along_a_b_c_per_cm": {"r²SCAN+rVV10": [235, 259, 328], "PBEsol": [227, 203, 317], "LDA": [260, 254, 335]}, "its_share_of_the_ions'_permittivity": {"r²SCAN+rVV10": [0.18, 0.28, 0.12], "PBEsol": [0.16, 0.12, 0.15], "LDA": [0.2, 0.3, 0.12]}, "the_cell's_lowest_and_highest_optical_vibration_per_cm": {"PBEsol": [72, 3127]}, "gap_eV": {"r²SCAN+rVV10": 2.53, "PBEsol": 2.16, "LDA": 2.12, "HSE06": 3.67, "dielectric-dependent hybrid": 3.56}, "dielectric-dependent_hybrid's_share_of_exact_exchange": 0.158, "space_group": {"r²SCAN+rVV10": "P1, whose arrangement is itself polar", "PBEsol": "P1, whose arrangement is itself polar", "LDA": "P1, whose arrangement is itself polar"}, "a_b_c_A": {"r²SCAN+rVV10": [3.771, 3.786, 9.532], "PBEsol": [3.763, 3.78, 9.568], "LDA": [3.733, 3.749, 9.479]}, "angles_deg": {"r²SCAN+rVV10": [90.5, 89.8, 90.1], "PBEsol": [90.5, 89.8, 90.1], "LDA": [90.4, 89.8, 90.1]}, "volume_per_formula_unit_A3": {"r²SCAN+rVV10": 34.01, "PBEsol": 34.03, "LDA": 33.17}, "mean_polar_shift_of_Ti_along_a_b_c_A": {"r²SCAN+rVV10": [0.002, 0.013, 0.007], "PBEsol": [0.003, 0.013, 0.006], "LDA": [0.002, 0.011, 0.007]}, "polarisation_of_the_ions'_shifts_by_formal_charges_uC_per_cm2": {"r²SCAN+rVV10": 7.1, "PBEsol": 7.1, "LDA": 7.5}, "what_explains_them_in_r²SCAN+rVV10": {"by_element": {"Ti": {"mean_bond_A": 1.944, "shortest_bond_A": 1.795, "coordination": 5.9, "largest_shift_A": 0.14, "mean_PBEsol_born_charge_along_a_b_c_e": [6.36, 6.45, 5.51]}, "Be": {"mean_bond_A": 1.545, "shortest_bond_A": 1.515, "coordination": 3.0, "largest_shift_A": 1.0, "mean_PBEsol_born_charge_along_a_b_c_e": [2.36, 2.07, 2.31]}, "O": {"largest_shift_A": 0.26, "mean_PBEsol_born_charge_along_a_b_c_e": [-3.11, -3.14, -2.69]}, "H": {"mean_bond_A": 0.983, "shortest_bond_A": 0.982, "coordination": 1.0, "largest_shift_A": 0.66, "mean_PBEsol_born_charge_along_a_b_c_e": [0.86, 0.77, 0.54]}}, "framework's_bonds": {"ideal": 96, "lost": 3, "new": 0}, "valence_edge": {"over_the_mean_potential_at_the_oxygen_cores_eV": 122.39, "elements'_shares": {"O": 0.96}}, "conduction_edge": {"over_the_mean_potential_at_the_oxygen_cores_eV": 124.92, "elements'_shares": {"Ti": 0.97}}}, "changes": {"from": "anatase TiO₂, stress-free", "1000 over the mean static permittivity": {"r²SCAN+rVV10": 1.4, "PBEsol": 1.5, "LDA": 1.9, "methods_agree_on_the_sign": "yes"}, "the permittivity between fields of ±1 MV/cm along the most polarisable axis": {"r²SCAN+rVV10": 1.4, "PBEsol": 0.8, "LDA": -0.8, "methods_agree_on_the_sign": "too close to tell"}, "the gap, in eV": {"r²SCAN+rVV10": -0.02, "PBEsol": 0.02, "LDA": 0.01, "HSE06": -0.02, "dielectric-dependent hybrid": 0.06, "methods_agree_on_the_sign": "too close to tell"}}, "r²SCAN+rVV10_structure": {"cell_A": [[7.541, -0.006, 0.014], [-0.006, 7.571, -0.03], [0.017, -0.037, 9.532]], "fractional_positions": {"Ti": "0.9960 0.0048 0.9987; 0.2493 0.2488 0.4986; 0.9981 0.2562 0.2489; 0.2468 0.0023 0.7473; 0.9976 0.5040 0.9991; 0.2583 0.7464 0.5007; 0.9868 0.7566 0.2479; 0.2479 0.5000 0.7496; 0.4952 0.9992 0.9948; 0.7470 0.2541 0.4989; 0.4975 0.2652 0.2434; 0.7471 0.0061 0.7503; 0.4959 0.5213 0.0021; 0.7577 0.7536 0.5087; 0.7460 0.4995 0.7521", "Be": "0.5575 0.6606 0.3058", "O": "0.9860 0.0055 0.2056; 0.2427 0.2510 0.7066; 0.9978 0.2431 0.4554; 0.2452 0.0024 0.9576; 0.2570 0.9991 0.5408; 0.0014 0.2547 0.0415; 0.2490 0.2460 0.2898; 0.9980 0.9982 0.7892; 0.0027 0.5064 0.2096; 0.2542 0.7511 0.7052; 0.9991 0.7491 0.4570; 0.2466 0.5062 0.9568; 0.2377 0.4987 0.5404; 0.9911 0.7543 0.0416; 0.2426 0.7804 0.2899; 0.9979 0.5061 0.7928; 0.5087 0.0015 0.2106; 0.7533 0.2518 0.7074; 0.4978 0.2602 0.4589; 0.7477 0.0133 0.9558; 0.7405 0.0009 0.5408; 0.4879 0.2540 0.0469; 0.7473 0.2589 0.2909; 0.4969 0.0102 0.7895; 0.4998 0.5109 0.2099; 0.7460 0.7529 0.7105; 0.5007 0.7199 0.4572; 0.7473 0.4968 0.9584; 0.7573 0.4996 0.5437; 0.5014 0.7579 0.0144; 0.7424 0.7520 0.2938; 0.4975 0.4966 0.7895", "H": "0.3196 0.8733 0.2515; 0.6141 0.9384 0.2435"}}, "run_times": ["a search with the learned potential PET-MAD (50 atoms): 607 s on 16 vCPUs (AMD EPYC).", "a search with the learned potential PET-MAD (50 atoms): 516 s on 32 vCPUs (Intel Xeon).", "PBEsol relaxation in VASP, 7 runs (50 atoms): 257 to 561 s each on 32 vCPUs (AMD EPYC, Intel Xeon).", "PBEsol forces on displaced atoms in VASP, 13 runs (50 atoms): 1,619 to 2,570 s each on 32 vCPUs (AMD EPYC).", "r²SCAN+rVV10 relaxation in VASP, 2 runs (50 atoms): 908 to 1,607 s each on 32 vCPUs (AMD EPYC).", "PBEsol permittivity and Born charges by perturbation theory in VASP, 2 runs (50 atoms): 1,712 to 3,210 s each on 32 vCPUs (Intel Xeon).", "r²SCAN+rVV10 forces on displaced atoms in VASP, 10 runs (50 atoms): 1,029 to 2,212 s each on 32 vCPUs (AMD EPYC).", "r²SCAN+rVV10 relaxation under constant forces in VASP, 2 runs (50 atoms): 1,311 to 1,337 s each on 32 vCPUs (AMD EPYC).", "r²SCAN+rVV10 levels on a fine mesh in VASP (50 atoms): 1,600 s on 32 vCPUs (AMD EPYC).", "PBEsol relaxation under constant forces in VASP, 2 runs (50 atoms): 315 to 412 s each on 32 vCPUs (AMD EPYC).", "PBEsol levels on a fine mesh in VASP, 2 runs (50 atoms): 603 to 974 s each on 32 vCPUs (AMD EPYC, Intel Xeon).", "LDA relaxation in VASP (50 atoms): 412 s on 32 vCPUs (AMD EPYC).", "LDA forces on displaced atoms in VASP, 5 runs (50 atoms): 209 to 2,239 s each on 32 vCPUs (AMD EPYC, Intel Xeon).", "LDA permittivity and Born charges by perturbation theory in VASP (50 atoms): 1,042 s on 32 vCPUs (AMD EPYC).", "LDA relaxation under constant forces in VASP, 2 runs (50 atoms): 283 to 313 s each on 32 vCPUs (AMD EPYC).", "LDA levels on a fine mesh in VASP (50 atoms): 713 s on 32 vCPUs (AMD EPYC).", "HSE06 single point in VASP (50 atoms): 1,324 s on 32 vCPUs (Intel Xeon).", "dielectric-dependent hybrid single point in VASP (50 atoms): 1,194 s on 32 vCPUs (AMD EPYC)."]}